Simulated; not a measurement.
{"material": "amorphous SiO₂/largely crystalline HfO₂ with an oxide layer of 75% Zr and 25% Pr", "family": "dipole layers between amorphous silica and largely crystalline hafnia", "design": {"dopant": "Pr", "codopant": "Zr", "share": 75}, "added_cations_1e14_per_cm2": {"Pr": 1.81, "Zr": 5.44}, "method": "Learned potentials made this structure. NEP89 quenched the two films, and PET-MAD relaxed them, and then, with every mass set to 25 u, melted the middle of the stack at 5000 K, held it at 3200 K for 4.5 ps, cooled it to 1400 K in 9 ps and then to 100 K, and relaxed it. r²SCAN in our DFT code at 500 eV (PAW, Γ point, dipole correction) then relaxed it for up to 12 steps, towards 0.12 eV/Å. Atoms tagged 0 stayed where the potentials put them, and those tagged 2 moved as one body. The undoped stacks' and crystalline oxides' values were calculated beforehand in our DFT code, with the same PAW files. A threshold shift is the vacuum step of a blank, which is the same stack with a layer of HfO₂, less this stack's. The learned potential is poor for open 4f shells, so it melted La in place of Pr, and only the DFT relaxation tells the two apart. There Pr is trivalent, with its 4f electrons held in the core, so their levels are left out of the gap.", "check_against_measurements": "This method missed its check: for six elements, differences between mean shifts were 0.32 V off, where 0.25 was allowed and predicting no change gives 0.44. That supports a large change's direction, and not its size. The other quantities are unchecked. No measured shift was compared for Pr. No measured shift was compared for Zr.", "limits": "There is no silicon channel, gate metal or fixed charge, and the layer was put at the interface by hand. The potentials have no explicit long-range electrostatics. PET-MAD's energies favour large dipoles more than r²SCAN's do, so it probably exaggerates differences between layers. The slab's free faces can set its gap. The melt's height is fixed by an assumed volume for each oxide, which the added thickness mostly repeats.", "note": "This is one small glass. Its step scatters from glass to glass by 0.6 to 1.2 V, depending on the layer, so only the mean of many is a prediction. A state's shares are as our DFT code divides it among the atoms, and another division would give other shares.", "caution": "Some of these results are doubtful; see the notes after them.", "zero_of_the_shifts": "The blank only adds HfO₂ to HfO₂, which should shift nothing, yet its vacuum step lies 0.26 ± 0.05 V from that of the stack with no layer, for an unknown cause. So the zero of these shifts is unsure by about that much, and those from the blank were mostly more negative than the measured ones.", "threshold_shift_of_all_cells_V": {"mean": -0.261, "standard_error": 0.068, "cells": 128, "mean_from_the_stack_with_no_layer": 0.004}, "r2SCAN": {"vacuum_step_hafnia_less_silica_eV": -0.638, "slab_gap_eV": 3.977, "highest_filled_state_shares": {"O": 0.95, "Si": 0.01, "Hf": 0.02, "Zr": 0.0, "Pr": 0.01}, "lowest_empty_state_shares": {"O": 0.34, "Si": 0.01, "Hf": 0.01, "Zr": 0.63, "Pr": 0.0}, "threshold_shift_V": -0.728, "largest_force_left_eV_per_angstrom": 0.079, "dopants": {"Pr": {"effective_coordination_number": 4.22, "oxygen_bond_angstrom": 2.341, "share_of_its_oxygens_on_Si": 0.6, "share_of_its_oxygens_on_Hf": 0.4}, "Zr": {"effective_coordination_number": 4.66, "oxygen_bond_angstrom": 2.039, "share_of_its_oxygens_on_Si": 0.33, "share_of_its_oxygens_on_Hf": 0.43}}, "Si_O_Si_bridges": 43, "oxygens_on_one_Si": 10, "O_O_bonds": 0}, "structure_from_the_learned_potentials": {"cell_angstrom": [10.5, 10.5, 29.0], "elements": "O O O O O Si Si O Si Si Si Si O O O O O O Si O O O Si O Si Si O Si Si O O O O O O Si O O O O Si O O O O Si Si Si O O O Si Si Si O O O O O O O Si O O O Si O O Si Si O O Hf O O O Hf Hf O O O O Hf O O Hf O O Hf O Hf O O O Hf O O O O O Hf Hf O O O O O O O Hf O O O O O O O Hf Hf Hf Hf O O O O O Hf O O Hf Hf O O Hf Hf O O Hf Hf O Hf Hf O O Zr O O Zr O O Zr O O O Pr Zr Zr O O O O O O O Zr Pr O", "tags": "00011101110100101100001110110011101000110001010010101100001001111000111112211211212111211122221112222112222221121112112221112222221211211211122111111111111111111111111", "positions_angstrom": [[0.65, 7.372, 8.499], [7.923, 1.244, 8.728], [8.606, 9.774, 5.715], [2.304, 3.124, 12.956], [0.68, 1.206, 11.174], [8.015, 6.376, 9.811], [7.054, 9.508, 6.157], [6.646, 6.041, 10.686], [8.085, 2.834, 9.107], [6.031, 4.531, 10.684], [3.577, 5.791, 7.09], [6.14, 10.2, 13.346], [9.646, 9.429, 8.022], [1.666, 3.479, 5.163], [0.587, 9.244, 10.325], [0.365, 2.667, 7.261], [0.184, 4.646, 12.76], [3.345, 6.858, 10.952], [6.63, 6.561, 6.893], [2.725, 1.775, 6.784], [2.504, 6.864, 6.49], [7.392, 6.573, 8.337], [3.103, 2.711, 14.309], [10.045, 8.985, 13.829], [5.626, 2.525, 12.751], [6.426, 0.661, 8.465], [5.468, 0.392, 9.717], [9.584, 1.486, 11.432], [10.016, 9.482, 6.454], [9.395, 3.806, 5.39], [9.143, 2.652, 10.343], [8.959, 5.186, 10.27], [5.143, 9.913, 12.11], [0.58, 0.2, 6.271], [4.636, 1.934, 11.618], [1.262, 1.297, 7.274], [8.175, 3.65, 7.703], [7.003, 2.709, 5.464], [6.693, 3.46, 9.68], [4.475, 4.563, 10.409], [0.353, 3.848, 6.114], [1.536, 0.612, 8.703], [5.041, 6.431, 7.181], [2.994, 0.006, 10.734], [3.737, 4.37, 6.344], [3.399, 7.053, 12.632], [5.783, 1.675, 5.773], [3.136, 2.977, 5.779], [6.637, 1.316, 13.175], [4.432, 2.27, 5.046], [2.843, 1.204, 14.658], [7.929, 3.869, 6.116], [3.146, 5.462, 10.135], [1.47, 0.161, 10.25], [6.676, 9.743, 7.73], [6.801, 7.912, 5.988], [5.627, 1.62, 7.407], [6.175, 0.134, 5.331], [2.672, 8.383, 13.131], [0.434, 5.36, 6.731], [0.163, 8.031, 6.038], [10.201, 8.472, 9.192], [7.129, 9.026, 16.972], [6.439, 3.858, 12.168], [5.41, 10.177, 14.781], [0.928, 6.899, 6.944], [2.892, 5.455, 8.521], [7.207, 5.324, 6.006], [4.521, 0.423, 11.013], [1.736, 4.53, 12.421], [1.923, 4.648, 10.809], [2.515, 5.733, 13.178], [10.363, 2.493, 18.273], [1.558, 0.218, 21.941], [10.302, 8.323, 23.951], [6.946, 6.665, 20.341], [7.004, 7.94, 18.721], [3.305, 1.634, 22.425], [10.33, 3.941, 19.981], [10.297, 1.136, 20.197], [6.807, 0.265, 23.896], [8.738, 3.988, 18.014], [10.303, 6.883, 22.428], [5.154, 7.078, 18.449], [1.348, 8.825, 19.114], [8.651, 5.169, 19.813], [5.054, 7.998, 22.138], [8.43, 1.446, 18.235], [1.783, 0.192, 19.697], [6.809, 1.546, 20.342], [5.055, 9.471, 23.526], [8.566, 5.469, 21.942], [3.305, 0.265, 23.898], [8.552, 7.995, 22.14], [1.722, 5.103, 16.514], [3.3, 1.441, 20.33], [4.835, 6.77, 13.308], [6.801, 8.324, 23.954], [5.054, 2.749, 22.134], [6.806, 5.514, 23.897], [5.055, 4.22, 23.525], [1.657, 5.058, 19.811], [6.471, 4.601, 16.847], [10.308, 5.514, 23.901], [3.305, 5.516, 23.899], [3.306, 8.325, 23.952], [8.566, 0.218, 21.942], [1.557, 5.468, 21.942], [10.307, 0.263, 23.899], [10.331, 7.742, 18.46], [7.668, 6.854, 15.443], [8.555, 2.746, 22.139], [3.24, 6.696, 20.288], [10.248, 6.54, 20.239], [9.354, 2.194, 12.867], [1.554, 7.996, 22.141], [3.056, 8.963, 16.663], [3.174, 7.856, 18.214], [3.303, 6.885, 22.427], [6.802, 6.885, 22.428], [1.555, 9.47, 23.527], [6.653, 4.239, 19.615], [8.263, 0.157, 15.32], [2.885, 3.863, 15.427], [5.06, 0.222, 21.941], [10.307, 3.074, 23.949], [8.555, 9.469, 23.527], [6.803, 3.075, 23.95], [1.558, 2.746, 22.137], [1.557, 4.22, 23.526], [8.389, 0.271, 19.86], [3.307, 3.074, 23.951], [10.189, 8.498, 16.595], [4.987, 5.509, 19.858], [6.804, 1.636, 22.426], [10.052, 2.556, 16.171], [1.267, 1.093, 18.075], [8.558, 4.22, 23.526], [5.027, 0.491, 19.803], [3.507, 4.272, 19.584], [6.9, 2.986, 18.018], [10.306, 1.633, 22.425], [5.056, 5.47, 21.94], [1.366, 3.893, 18.02], [9.002, 8.721, 12.227], [8.841, 0.06, 11.339], [7.359, 9.132, 13.309], [8.653, 8.626, 15.396], [8.711, 6.732, 12.564], [4.742, 3.07, 13.99], [8.478, 5.222, 16.204], [8.915, 7.82, 10.045], [3.35, 6.288, 16.555], [3.707, 9.604, 19.274], [5.009, 5.522, 15.188], [8.832, 4.815, 12.412], [6.43, 0.319, 16.357], [7.028, 2.234, 16.015], [5.543, 1.311, 17.972], [8.53, 6.532, 18.179], [10.422, 5.65, 15.956], [1.502, 6.426, 18.241], [8.255, 4.189, 14.396], [8.929, 8.954, 19.225], [8.74, 2.13, 14.843], [1.97, 9.613, 14.882], [6.55, 9.585, 19.723]]}, "structure_after_r2SCAN": {"cell_angstrom": [10.5, 10.5, 29.0], "elements": "O O O O O Si Si O Si Si Si Si O O O O O O Si O O O Si O Si Si O Si Si O O O O O O Si O O O O Si O O O O Si Si Si O O O Si Si Si O O O O O O O Si O O O Si O O Si Si O O Hf O O O Hf Hf O O O O Hf O O Hf O O Hf O Hf O O O Hf O O O O O Hf Hf O O O O O O O Hf O O O O O O O Hf Hf Hf Hf O O O O O Hf O O Hf Hf O O Hf Hf O O Hf Hf O Hf Hf O O Zr O O Zr O O Zr O O O Pr Zr Zr O O O O O O O Zr Pr O", "tags": "00011101110100101100001110110011101000110001010010101100001001111000111112211211212111211122221112222112222221121112112221112222221211211211122111111111111111111111111", "positions_angstrom": [[0.65, 7.372, 8.499], [7.923, 1.244, 8.728], [8.606, 9.774, 5.715], [2.191, 3.185, 12.974], [0.76, 1.232, 11.218], [8.031, 6.412, 9.816], [7.054, 9.508, 6.157], [6.68, 6.056, 10.694], [8.151, 2.823, 9.09], [6.065, 4.548, 10.7], [3.577, 5.791, 7.09], [6.172, 10.332, 13.352], [9.646, 9.429, 8.022], [1.666, 3.479, 5.163], [0.56, 9.277, 10.333], [0.365, 2.667, 7.261], [0.32, 5.032, 12.851], [3.483, 6.887, 10.912], [6.63, 6.561, 6.893], [2.725, 1.775, 6.784], [2.504, 6.864, 6.49], [7.392, 6.573, 8.337], [2.981, 2.74, 14.325], [10.104, 9.178, 13.729], [5.53, 2.582, 12.738], [6.426, 0.661, 8.465], [5.482, 0.403, 9.727], [9.676, 1.658, 11.376], [10.016, 9.482, 6.454], [9.395, 3.806, 5.39], [9.386, 2.673, 10.119], [9.017, 5.26, 10.295], [5.157, 9.979, 12.142], [0.58, 0.2, 6.271], [4.559, 1.966, 11.597], [1.262, 1.297, 7.274], [8.175, 3.65, 7.703], [7.003, 2.709, 5.464], [6.825, 3.443, 9.803], [4.538, 4.559, 10.278], [0.353, 3.848, 6.114], [1.536, 0.612, 8.703], [5.041, 6.431, 7.181], [3.017, -0.038, 10.696], [3.737, 4.37, 6.344], [3.552, 7.137, 12.586], [5.783, 1.675, 5.773], [3.136, 2.977, 5.779], [6.632, 1.441, 13.106], [4.432, 2.27, 5.046], [2.666, 1.241, 14.64], [7.929, 3.869, 6.116], [3.214, 5.489, 10.12], [1.488, 0.175, 10.256], [6.676, 9.743, 7.73], [6.801, 7.912, 5.988], [5.627, 1.62, 7.407], [6.175, 0.134, 5.331], [2.681, 8.385, 13.05], [0.434, 5.36, 6.731], [0.163, 8.031, 6.038], [10.207, 8.48, 9.188], [7.22, 9.286, 16.887], [6.288, 3.952, 12.228], [5.492, 10.381, 14.805], [0.928, 6.899, 6.944], [2.892, 5.455, 8.521], [7.207, 5.324, 6.006], [4.519, 0.443, 11.014], [1.819, 4.658, 12.456], [1.985, 4.731, 10.842], [2.824, 5.717, 13.171], [10.355, 2.741, 18.242], [1.554, 0.512, 21.862], [10.298, 8.618, 23.872], [6.953, 6.966, 20.262], [7.02, 8.214, 18.632], [3.301, 1.929, 22.345], [10.307, 4.227, 19.944], [10.279, 1.433, 20.112], [6.803, 0.559, 23.817], [8.729, 4.238, 17.969], [10.299, 7.177, 22.348], [5.164, 7.372, 18.383], [1.348, 9.079, 19.087], [8.654, 5.454, 19.751], [5.05, 8.292, 22.058], [8.406, 1.672, 18.133], [1.791, 0.457, 19.623], [6.807, 1.834, 20.253], [5.051, 9.765, 23.447], [8.562, 5.764, 21.863], [3.301, 0.56, 23.818], [8.548, 8.29, 22.061], [1.717, 5.272, 16.48], [3.3, 1.718, 20.248], [4.989, 6.962, 13.276], [6.797, 8.618, 23.875], [5.05, 3.043, 22.055], [6.802, 5.808, 23.817], [5.051, 4.515, 23.446], [1.646, 5.341, 19.757], [6.46, 4.866, 16.751], [10.304, 5.809, 23.822], [3.301, 5.81, 23.82], [3.302, 8.62, 23.873], [8.562, 0.512, 21.863], [1.553, 5.762, 21.863], [10.303, 0.558, 23.82], [10.356, 8.017, 18.373], [7.779, 7.124, 15.365], [8.551, 3.041, 22.06], [3.239, 6.992, 20.218], [10.25, 6.826, 20.158], [9.397, 2.539, 12.712], [1.55, 8.29, 22.062], [2.975, 9.088, 16.583], [3.178, 8.103, 18.169], [3.299, 7.18, 22.347], [6.798, 7.179, 22.348], [1.551, 9.765, 23.448], [6.641, 4.543, 19.531], [8.351, 0.437, 15.236], [2.796, 3.916, 15.425], [5.056, 0.516, 21.862], [10.303, 3.368, 23.87], [8.551, 9.764, 23.447], [6.799, 3.369, 23.871], [1.554, 3.04, 22.058], [1.553, 4.514, 23.447], [8.379, 0.533, 19.781], [3.303, 3.368, 23.872], [10.28, 8.777, 16.493], [4.987, 5.807, 19.785], [6.8, 1.931, 22.347], [10.076, 2.848, 16.114], [1.254, 1.347, 18.011], [8.554, 4.514, 23.447], [5.022, 0.779, 19.709], [3.503, 4.573, 19.54], [6.894, 3.278, 17.952], [10.302, 1.927, 22.346], [5.052, 5.765, 21.861], [1.367, 4.121, 18.022], [9.031, 8.906, 12.156], [8.848, 0.276, 11.345], [7.419, 9.304, 13.307], [8.702, 8.89, 15.33], [8.727, 6.936, 12.501], [4.629, 3.052, 14.001], [8.489, 5.494, 16.159], [8.898, 7.877, 10.01], [3.375, 6.377, 16.481], [3.703, 9.902, 19.147], [4.901, 5.504, 15.049], [8.957, 5.032, 12.439], [6.538, 0.608, 16.331], [7.11, 2.522, 15.93], [5.556, 1.605, 17.877], [8.542, 6.795, 18.096], [10.438, 5.885, 15.926], [1.503, 6.674, 18.159], [8.304, 4.44, 14.338], [8.94, 9.221, 19.141], [8.805, 2.395, 14.77], [1.865, 9.624, 14.77], [6.544, 9.874, 19.606]]}, "notes_on_the_results": {"known_limit": "Where our DFT code holds a lanthanide's 4f shell in the core, it uses pslibrary's PAW files with an added f projector. That projector was set by agreement with VASP, so a repeat in VASP isn't wholly independent. "}, "run_times": ["melt and quench of 2 cells with the learned potential PET-MAD, 64 runs (167 atoms): 2,138 to 7,939 s each on 4 vCPUs (AMD EPYC, Intel Xeon).", "r²SCAN relaxation in our DFT code, 128 runs (167 atoms): 136 to 1,283 s each on 16 vCPUs (AMD EPYC, Intel Xeon).", "HSE06 single point in our DFT code, 4 runs (167 atoms): 531 to 1,352 s each on 16 vCPUs (AMD EPYC, Intel Xeon)."]}